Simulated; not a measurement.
{"material": "amorphous As₃₅Si₉Te₄₁.₄Se₁₄.₆", "family": "chalcogenide glasses", "design": {"Ge": 0, "As": 35, "Sb": 0, "Si": 9, "Ga": 0, "chalcogens": {"Te": 74, "Se": 26}}, "nominal_atomic_percent": {"As": 35, "Si": 9, "Te": 41.44, "Se": 14.56}, "method": "A learned potential (a NEP fitted to r²SCAN-D3) cooled 16 melts of about 400 atoms from 1400 K at 0.5 K/ps in LAMMPS. The melts were cooled under 0.1 GPa, which was then released. The densities and neighbours are the potential's, at 300 K, over the 16 that stayed amorphous. The mean coordination counts an atom's neighbours, which lie within 1.18 times the sum of the covalent radii. The neighbours are counted in the same way. The rest are means over small cells, which the potential quenched faster. r²SCAN-D3 in the DFT code relaxed the atoms without spin, in a cell whose volume the potential had set, and HSE06 was run on the result. A gap lies between a cell's highest filled and lowest empty levels at Γ. The gap without tail states leaves about four orbitals per hundred atoms out of each band. The formation energy is from the elements' crystals, with no correction. The quench is many orders of magnitude faster than any real melt's, and the glass has no hydrogen or pores, so a deposited film may be denser or lighter. This composition may crystallise or unmix when it is really melted. In tests r²SCAN-D3 lowered the potential's resting cells by 20 to 75 meV/atom, so the potential's structures are approximate.", "check_against_measurements": {"summary": "This method's density was compared with 44 bulk chalcogenide glasses. It was 5% low on average and 12% low at worst, and a change between any two was off by 4.4% (root mean square). Between like glasses of one series it did no better than keeping the volume of an atom constant. The error follows the composition, for a reason that is unchecked. Ge–As–Se glasses with at most 25% Ge and at least 60% Se were 6 to 10% too light and GeS₂ 12%, while selenides with 33 to 40% Ge were within 2%, glasses with Ga within about 3%, and tellurides 0 to 5% too light. The number density is the same quantity over the known mean mass, so it has the same errors. No deposited film was compared, and nor was any gap, formation energy or coordination number.", "properties": {"density": {"bar": "met", "least_change_taken_as_resolved": "13%"}, "number density": {"bar": "met", "least_change_taken_as_resolved": "13%"}}}, "density_g_per_cm3": {"mean": 4.744, "standard_error": 0.009}, "atoms_per_nm3": {"mean": 30.681, "standard_error": 0.057}, "mean_coordination": {"mean": 2.592, "standard_error": 0.005}, "formation_energy_ev_per_atom": {"mean": 0.026, "standard_error": 0.004}, "r2scan_gap_ev": {"mean": 0.657, "standard_error": 0.062}, "r2scan_gap_without_tail_states_ev": {"mean": 1.226, "standard_error": 0.019}, "hse06_gap_ev": {"mean": 0.968, "standard_error": 0.082}, "hse06_gap_without_tail_states_ev": {"mean": 1.617, "standard_error": 0.023}, "each_glass_density_g_per_cm3": [4.785, 4.764, 4.753, 4.784, 4.785, 4.76, 4.746, 4.698, 4.779, 4.732, 4.717, 4.715, 4.693, 4.79, 4.719, 4.691], "neighbours": {"As": {"As": {"number": 1.319, "distance_angstrom": 2.512}, "Si": {"number": 0.163, "distance_angstrom": 2.404}, "Se": {"number": 0.268, "distance_angstrom": 2.445}, "Te": {"number": 1.282, "distance_angstrom": 2.666}}, "Si": {"As": {"number": 0.635, "distance_angstrom": 2.404}, "Si": {"number": 0.028, "distance_angstrom": 2.38}, "Se": {"number": 2.127, "distance_angstrom": 2.3}, "Te": {"number": 1.21, "distance_angstrom": 2.538}}, "Se": {"As": {"number": 0.644, "distance_angstrom": 2.445}, "Si": {"number": 1.314, "distance_angstrom": 2.3}, "Te": {"number": 0.04, "distance_angstrom": 2.653}}, "Te": {"As": {"number": 1.083, "distance_angstrom": 2.666}, "Si": {"number": 0.263, "distance_angstrom": 2.538}, "Se": {"number": 0.014, "distance_angstrom": 2.653}, "Te": {"number": 0.763, "distance_angstrom": 2.86}}}, "small_cells": {"asked": 6, "relaxed": 6, "with_hse06": 6, "whose_relaxation_ended_early": 0, "with_crystalline_order": 0}, "run_times": ["a learned potential's quench at 0.5 K/ps in LAMMPS, 4 melts to a run, 4 runs (399 to 401 atoms): 4,662 to 5,001 s each on 4 vCPUs (Intel Xeon).", "a learned potential's quench of 6 small cells in LAMMPS (80 atoms): 277 s on 4 vCPUs (AMD EPYC).", "r²SCAN-D3 relaxation, 6 runs (79 to 81 atoms): 178 to 481 s each on 16 vCPUs (AMD EPYC).", "r²SCAN-D3 single point, 6 runs (79 to 81 atoms): 10 to 14 s each on 16 vCPUs (AMD EPYC).", "HSE06 single point, 6 runs (79 to 81 atoms): 43 to 75 s each on 16 vCPUs (AMD EPYC, Intel Xeon)."]}